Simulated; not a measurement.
{"formula": "Li3RhO3", "space_group": "R-3", "property": "refractive index and optical absorption", "method": {"name": "r²SCAN by independent particles, moved to HSE06's gap, without excitons, local fields, phonons or spin–orbit coupling", "program": "dft", "known_error": "In our tests on 54 crystals with direct gaps over 1.2 eV, it missed the refractive index measured below the gap by 3% on average, while Abbe numbers were about a quarter too high, and absorption near the edge was often only half the measured."}, "notes": ["If this gap lies between the filled and the empty d levels of Rh, excitations within that shell can absorb light far below it.", "The onsets share the error of HSE06's gap. In our tests on 13 compounds of Ru, Rh or Os without moments, to which it gave under 2.3 eV, HSE06's gap was always wider than the measured one, by 0.35 eV on average.", "Coordinates of k are in the reciprocal axes of the conventional cell.", "The remaining notes are on the crystal's structure and ground state.", "In our tests on compounds of Rh, Ir, Pd, Pt or Au with oxygen or a halogen, the gap in r²SCAN was typically 30 to 50% narrower than HSE06's, which may itself be too wide."], "structure": {"cell": {"a": 5.512, "c": 14.247}, "sites": [["Li", "18f", 0.0127, 0.2929, 0.1116], ["Rh", "6c", 0, 0, 0.3341], ["O", "18f", 0.0092, 0.3711, 0.9195]], "relaxed_in": "r²SCAN", "starting_structure": "a calculated one from the Alexandria database"}, "values": {"refractive_index_at_long_wavelengths": 2.13, "electronic_permittivity": 4.55, "refractive_index_at_589_nm": 2.22, "refractive_index_at_589_nm_by_polarisation": {"across c": 2.26, "along c": 2.14}, "birefringence_at_long_wavelengths": 0.101, "birefringence_at_589_nm": 0.117, "abbe_number": 16, "onset_of_direct_absorption_at_1_per_μm_eV": 3.64, "onset_above_band_gap_eV": 0.09, "onset_of_direct_absorption_at_10_per_μm_eV": 3.71, "direct_absorption_at_589_nm_per_μm": 0, "efficiency_of_an_ideal_solar_cell_0.5_μm_thick_by_direct_absorption_percent": 0.7}, "ground_state": {"method": "r²SCAN", "program": "dft", "energy_above_hull_meV_per_atom": 33, "magnetic_order": "none"}, "notes_on_the_results": {"notes": ["Every transition is moved up by 1.53 eV, which makes the least direct gap 3.64 eV, as in HSE06. The band gap in HSE06 is 3.56 eV, and without phonons nothing is absorbed between the two.", "The transition across r²SCAN's least direct gap, at the zone-boundary point k = (0, 0.5, 1), is forbidden or nearly so: its Kane energy 2|p|²/m is under 0.01 eV. The first transition at that point whose mean Kane energy is 1 eV or more lies 2.33 eV higher. But absorption is strong just above that gap, so the transition across the least direct gap doesn't describe the edge.", "The polarisations' onsets lie close together: their spread, from where one reaches 1 per μm to where all do, is 0.01 eV.", "Up to 11 eV, the mean ε₂, smoothed by 0.1 eV, has peaks of 3.4 at 3.9 eV, 3.8 at 4.5 eV, 9.7 at 6.9 eV and 4.3 at 8.8 eV."]}, "run_times": {"this_property": ["HSE06 single point (14 atoms, 4×4×4 k-mesh): 28 s on 16 vCPUs (Intel Xeon).", "r²SCAN single point with independent-particle optics (14 atoms, 5×5×5 k-mesh, 87 bands, k·p interpolation between the k-points): 45 s on 4 vCPUs (Intel Xeon).", "r²SCAN single point with independent-particle optics (14 atoms, 5×5×5 k-mesh, 1 k-point for the optics, 29 empty bands): 11 s on 4 vCPUs (Intel Xeon).", "Together these used 11 vCPU-minutes."]}}